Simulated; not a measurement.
{"formula": "TlAg2TeBr8", "space_group": "P2/m", "property": "optical response and colour of a metal", "method": {"name": "r²SCAN+rVV10", "program": "dft", "known_error": "In our tests on 21 metals, its reflectance near 633 nm missed the measured one by 4 percentage points in the median, but by 19 to 28 in copper, TiN and AuAl₂, and in an earlier test by 38 in VN."}, "notes": ["The spectrum is that of independent particles, without local fields or spin–orbit coupling. The free electrons' damping isn't calculated, but taken as 0.1 eV. The transitions between bands are smeared by 0.1 eV, and their lifetimes, which would smooth peaks and dips, are left out.", "A reflectance is a flat surface's at normal incidence, and the colour is that of its mirror reflection in daylight. They and ε are means over polarisations. The film is free-standing and has that mean ε, and the sunlight is AM1.5G. The sphere is far smaller than the wavelength, and a value for a range is a mean over photon energy.", "The lowest plasmon is taken as the first energy at which ε₁ rises through zero with an ε₂ under 2, or under 5 if that zero is sharp. The strongest peak of energy loss can lie far higher. Over 8 eV ε₁ often grazes zero, so the plasmon can be many eV wide, and another zero could have counted. Its energy hasn't been tested against measurement."], "caution": "Some of these results are doubtful; see the notes after them.", "values": {"unscreened_plasma_energy_of_free_electrons_eV": 1.81, "least_unscreened_plasma_energy_over_polarisations_eV": 0.16, "polarisation_of_plasmon_and_onset": "in the direction in which the crystal conducts best", "lowest_plasmon_eV": 14.76, "interband_onset_eV": 0.58, "reflectance_percent": {"450 nm": 35, "550 nm": 32, "633 nm": 29, "650 nm": 28}, "permittivity_at_633_nm": {"ε1": 8.7, "ε2": 4.0}, "interband_ε2": {"0.5 eV": 0.39, "0.75 eV": 3.2, "1 eV": 2.0, "1.25 eV": 1.7, "1.5 eV": 1.5, "2 eV": 4.2, "3 eV": 7.4, "5 eV": 2.4}, "colour_CIELAB": {"L*": 63, "a*": -2, "b*": -4, "C*": 4}, "sunlight_absorbed_by_an_opaque_piece_percent": 71, "daylight_through_a_10_nm_film_percent": 54, "width_of_hyperbolic_range_eV": 0.36, "absorption_of_a_small_sphere_in_water_um2_per_um3": {"400 to 700 nm": 13, "700 to 1350 nm": 4.9}, "mean_interband_ε2_from_800_to_2500_nm": 1.9}, "structure": {"cell": {"a": 6.417, "b": 8.546, "c": 6.752, "beta": 92.93}, "sites": [["Tl", "1a", 0, 0, 0], ["Ag", "2l", 0.5, 0.2482, 0.5], ["Te", "1b", 0, 0.5, 0], ["Br", "2m", 0.2899, 0, 0.3316], ["Br", "2n", 0.2579, 0.5, 0.3371], ["Br", "4o", 0.2442, 0.2787, 0.8329]], "relaxed_in": "r²SCAN+rVV10", "starting_structure": "a calculated one from the Alexandria database"}, "ground_state": {"method": "r²SCAN+rVV10", "program": "dft", "energy_above_hull_meV_per_atom": 63, "magnetic_order": "none"}, "notes_on_the_results": {"notes": ["The free electrons' plasma energy is 1.81 eV (3.1 at 45° from c, 0.5 along b and 0.2 at 42° from a). The plasmon is given for light polarised in the direction in which the crystal conducts best. That polarisation's ε₁ first rises through zero at 1.18 eV, but with an ε₂ of 4.6 that is too damped to count as a plasmon. With such a loss a zero counts only if its width is under a fifth of its energy, and this one's width is more than that energy. The lowest zero that is sharp, or has little loss, is the plasmon at 14.76 eV.", "Up to 8 eV, the mean ε₂ of the transitions between bands has local peaks of 3.3 at 0.8 eV, 9.1 at 2.7 eV and 4.1 at 6.6 eV. For light polarised in the direction in which the crystal conducts best, the ε₂ of the transitions between bands first reaches 1 at 0.58 eV. A clear window, in which it stays under 1 just above the plasmon, is looked for only where the plasmon lies under 5 eV.", "At 633 nm, by axis, ε is 7.6 + 8.7i at 42° from a, 8.5 + 1.3i along b and 10 + 2.1i at 39° from c. Depending on the polarisation, the reflectance runs from 24 to 34%, a contrast of 10 points.", "Between 0.5 and 5 eV, a small sphere of it in water absorbs with its most prominent peak at 3.60 eV, where its cross-section for each volume is 47 μm² per μm³ and ε is −0.36 + 3.9i for the polarisation that absorbs most. The sphere's plasmon needs ε₁ near −3.5 and a small ε₂.", "From 0.3 eV, the lowest energy that is looked at, to 0.66 eV the crystal is hyperbolic: ε₁ is negative for one polarisation and positive for another, and in both larger in size than ε₂. The loss matters least at 0.47 eV, where ε is −30 + 8.9i at 45° from c and 7.7 + 0.03i at 42° from a. Its upper end is set by the negative ε₁, and just beyond it ε is −6.9 + 7.2i at 46° from c.", "Its free electrons move almost only along one direction. Such a metal often opens a gap by a Peierls distortion, which needs a larger cell or less symmetry than the relaxation allows.", "The remaining notes are on the crystal's structure and ground state.", "The crystal's relaxation moved far from the starting structure.", "The crystal's relaxation began in space group P-1 with 12 atoms in the primitive cell, and ended within 0.03 Å of the higher symmetry of space group P2/m.", "The ground state's Fermi level lies about 0.5 eV below a gap of about 0.5 eV, with 1 hole between them for every 12 atoms.", "In our runs, under 1% of the halogen-rich crystals that began from a measured structure were metals without moments. So the real crystal may distort, split its valences or take moments, and have a gap, though HSE06 seldom opened one in such a metal's own structure."]}, "run_times": {"this_property": ["r²SCAN+rVV10 single point with independent-particle optics (12 atoms, 168 k-points, 84-point k-mesh for the optics, 162 bands, k·p interpolation between the k-points): 62 s on 16 vCPUs (Intel Xeon)."]}}